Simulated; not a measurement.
{"formula": "Bi6Cu3S10I", "space_group": "Pnma", "property": "the gap and the moments in a hybrid functional", "method": {"name": "a hybrid functional, starting from the crystal as relaxed in r²SCAN", "program": "dft", "settings": {"hybrid": "r2SCANh"}, "run_in": "r²SCANh", "as_run": ["The DFT code calculated the crystal as relaxed in r²SCAN, with no atom moved, in r²SCANh, which has 10% exact exchange at every range, with the rest of exchange and correlation from r²SCAN."], "in_general": "Bands and any moments are made self-consistent in the hybrid from the ground state's magnetic order, with atoms held and without spin–orbit coupling. The less a crystal screens, the more exact exchange it needs. In our tests against 125 nonmagnetic solids' measured gaps, HSE06 was mostly nearer where PBE0 gave under 5 eV, which averaged 0.5 too wide. PBE0 was nearer above. Beyond 6.5 eV both fell short. The DFT code gives the levels and the moments, and our own scripts find the band edges among them.", "caveats": ["Spin–orbit coupling, which is left out, may narrow or close this gap. In our tests on 266 insulators with bismuth, pooled over methods from PBE and r²SCAN to hybrids and G₀W₀, it took 0.45 eV off the gap in the median, and up to 1.7."]}, "notes": ["The DFT code calculated the crystal as relaxed in r²SCAN, with no atom moved, in r²SCANh, which has 10% exact exchange at every range, with the rest of exchange and correlation from r²SCAN."], "structure": {"cell": {"a": 17.615, "b": 4.001, "c": 27.487}, "sites": [["Bi", "4c", 0.0132, 0.25, 0.1483], ["Bi", "4c", 0.1341, 0.25, 0.7413], ["Bi", "4c", 0.2427, 0.25, 0.3441], ["Bi", "4c", 0.339, 0.25, 0.0744], ["Bi", "4c", 0.4013, 0.25, 0.507], ["Bi", "4c", 0.4547, 0.25, 0.9374], ["Cu", "4c", 0.0528, 0.25, 0.3124], ["Cu", "4c", 0.3178, 0.25, 0.6146], ["Cu", "4c", 0.3394, 0.25, 0.7505], ["S", "4c", 0.0311, 0.25, 0.9473], ["S", "4c", 0.0817, 0.25, 0.5121], ["S", "4c", 0.1341, 0.25, 0.0783], ["S", "4c", 0.1468, 0.25, 0.8365], ["S", "4c", 0.1955, 0.25, 0.6344], ["S", "4c", 0.2401, 0.25, 0.249], ["S", "4c", 0.3788, 0.25, 0.83], ["S", "4c", 0.4, 0.25, 0.6792], ["S", "4c", 0.4716, 0.25, 0.2516], ["S", "4c", 0.4775, 0.25, 0.1154], ["I", "4c", 0.2514, 0.25, 0.9545]], "relaxed_in": "r²SCAN", "starting_structure": "a measured one from the Crystallography Open Database"}, "values": {"band_gap_by_r²SCANh_in_eV": 1.32}, "notes_on_the_results": {"notes": ["Band gap (r²SCANh): 1.32 eV, direct, at Γ. Spin–orbit coupling, which is left out, may narrow or close this gap. In our tests on 266 insulators with bismuth, pooled over methods from PBE and r²SCAN to hybrids and G₀W₀, it took 0.45 eV off the gap in the median, and up to 1.7. r²SCAN's own gap is 0.77 eV, and direct."]}, "run_times": {"this_calculation": ["r²SCANh single point (80 atoms, 4 k-points): 2.0 min on 32 vCPUs (AMD EPYC)."]}}